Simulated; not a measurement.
{"formula": "SbBO3", "space_group": "P-1", "property": "effective masses", "method": {"name": "r²SCAN+rVV10 without spin–orbit coupling or phonons, as the bare bands' conductivity masses, averaged over each edge's carriers at 300 K", "program": "The DFT code and BoltzTraP2 26.3.1", "known_error": "In our tests against HSE06 with spin–orbit coupling, r²SCAN's mean masses were 8% off for the electrons of 12 semiconductors and 13% off for the holes of nine, which were mostly too light."}, "notes": ["A carrier's mass is the harmonic mean over directions.", "The distance to the next band is the least at one k-point, among the states within 0.1 eV of the edge.", "Coordinates of k are in the reciprocal axes of the conventional cell.", "The remaining notes are on the crystal's structure and ground state.", "The gap in r²SCAN+rVV10 is typically 20 to 30% too narrow, by our tests."], "caution": "The crystal's structure or ground state is in some doubt; see the notes after the results.", "structure": {"cell": {"a": 4.759, "b": 6.378, "c": 6.175, "alpha": 90.38, "beta": 78.74, "gamma": 46.13}, "sites": [["Sb", "2i", -0.1489, 0.3978, 0.2445], ["B", "2i", 0.2452, 0.0095, 0.788], ["O", "2i", 0.0299, 0.9985, 0.2237], ["O", "2i", 0.1091, 0.2647, 0.9069], ["O", "2i", 0.3506, 0.2282, 0.3206]], "relaxed_in": "r²SCAN+rVV10", "starting_structure": "a calculated one from the Materials Project"}, "values": {"electron_mass_mₑ": 1.2, "electron_masses_by_direction_mₑ": {"at 22° from the normal to the bc plane": 0.82, "at 17° from [11−1]": 1.1, "at 4° from [101]": 2.9}, "electron_mass_within_layers_mₑ": 1.1, "electron_density_of_states_mass_mₑ": 1.8, "effective_density_of_conduction_states_at_300_K_per_cm3": 6.2e+19, "conduction_bottom_at": "near k = (0.48, 0.48, 0.43)", "distance_to_the_next_conduction_band_eV": 0.52, "hole_mass_mₑ": 0.92, "hole_masses_by_direction_mₑ": {"at 11° from [11−1]": 0.51, "at 10° from the normal to the bc plane": 1.2, "at 15° from [101]": 2.2}, "hole_mass_within_layers_mₑ": 0.83, "hole_density_of_states_mass_mₑ": 1.1, "effective_density_of_valence_states_at_300_K_per_cm3": 2.8e+19, "valence_top_at": "zone-boundary point k = (0, 0.5, 0)", "distance_to_the_next_valence_band_eV": 0.74}, "ground_state": {"method": "r²SCAN+rVV10", "program": "dft", "energy_above_hull_meV_per_atom": 54, "magnetic_order": "none"}, "notes_on_the_results": {"notes": ["The remaining notes are on the crystal's structure and ground state.", "The crystal's relaxation moved far from the starting structure.", "Another structure of this formula, one built by analogy with a form of BiBO₃, in space group P2_1/c, lies 20 meV per atom below the crystal."]}, "run_times": {"this_property": ["r²SCAN+rVV10 single point with band energies, 5 runs (10 atoms, 75 k-points): from 4 s (bands at 282 k-points) to 9 s (bands at 320 k-points) on 16 vCPUs, summing to 31 s.", "r²SCAN+rVV10 single point with band energies (10 atoms, 75 k-points, bands at 1 k-point): 6 s on 4 vCPUs (AMD EPYC).", "BoltzTraP2, band interpolation and Boltzmann transport (10 atoms, 2 bands, 721 irreducible k-points): 15 s on 4 vCPUs (AMD EPYC).", "Together these used 9.7 vCPU-minutes."]}}